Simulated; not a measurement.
{"formula": "CaSe", "space_group": "Fm-3m", "property": "the elastic constants, and the bulk, shear and Young's moduli", "method": {"name": "small strains, starting from the crystal as relaxed in revTPSS", "program": "VASP 6.6.1", "run_in": "revTPSS", "as_run": ["VASP strained the relaxed crystal, in revTPSS."], "in_general": "The cell is strained slightly along each independent direction, its atoms are relaxed, and the elastic constants are read from the stresses, in the ground state's own method and magnetic order. The moduli are Hill's means for a dense polycrystal at 0 K. They say how a perfect crystal gives at first, and nothing of when it yields or breaks. Our DFT code, VASP or ABINIT gives the forces and stresses, and our own scripts fit the constants to them. Outside our DFT code they also relax the atoms, and they correct VASP's stress for its cutoff."}, "notes": ["VASP strained the relaxed crystal, in revTPSS."], "values": {"bulk_modulus_in_GPa": 50, "shear_modulus_in_GPa": 34, "Young's_modulus_in_GPa": 84}, "structure": {"cell": {"a": 5.932}, "sites": [["Ca", "4a", 0, 0, 0], ["Se", "4b", 0.5, 0.5, 0.5]], "relaxed_in": "revTPSS", "starting_structure": "a measured one from the Crystallography Open Database"}, "notes_on_the_results": {"notes": ["Elastic constants in GPa (atoms relaxed under strains of about 1%): C₁₁ = 114, C₁₂ = 17.6, C₄₄ = 27.5.", "A polycrystal, by Hill's mean: bulk modulus 49.7 GPa, shear modulus 34.5 GPa, Young's modulus 84.0 GPa, Poisson's ratio 0.22."]}, "run_times": {"this_calculation": ["The learned potential PET-OMat, finite-difference Hessian to precondition DFT's relaxation, 2 runs (2 atoms): 1 s each on 4 vCPUs (AMD EPYC).", "VASP, revTPSS relaxation in a fixed cell for the elastic constants, 2 runs (2 atoms, 7×7×7 k-mesh, 1 step): 34 to 35 s each on 4 vCPUs (AMD EPYC).", "Together these used 4.7 vCPU-minutes."]}}